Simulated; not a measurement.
{"formula": "Ca2AlNbO6", "space_group": "P2_1/c", "property": "the electronic and static permittivities, Born charges and optical vibrations at Γ", "method": {"name": "the dielectric response, starting from the crystal as relaxed in PBE+D3", "program": "our DFT code", "run_in": "PBE+D3", "as_run": ["Our DFT code calculated the response to a field and the vibrations at Γ by perturbation theory in PBE+D3, for the relaxed crystal."], "by_quantity": ["birefringence: PBE+D3, of the electrons alone, at long wavelengths; in size", "refractive index: PBE+D3, of the electrons alone, at long wavelengths"], "in_general": "Perturbation theory gives the electronic permittivity and, except in most magnets, the Born charges. Where it can't take the ground state's functional, another stands in. Harmonic vibrations give the ions' part. Against measurements, r²SCAN's electronic permittivity was typically 5% off (HSE06's 2%), at worst 31% high or 66% low, and the top frequency 3%. Across 120 crystals, r²SCAN's static permittivity was typically 4% off below 20, and 21% above. Our DFT code gives the electrons' response and force constants. A repeat uses VASP. Our own scripts take slopes where runs give only forces or Berry phases, impose symmetry and sum rules, find the modes, and apply Gonze and Lee's formulas."}, "notes": ["Our DFT code calculated the response to a field and the vibrations at Γ by perturbation theory in PBE+D3, for the relaxed crystal."], "structure": {"cell": {"a": 5.36, "b": 5.435, "c": 9.301, "beta": 125.05}, "sites": [["Ca", "4e", 0.2408, 0.0386, 0.7489], ["Al", "2a", 0, 0, 0], ["Nb", "2d", 0.5, 0, 0.5], ["O", "4e", 0.167, 0.2157, 0.4612], ["O", "4e", 0.2449, 0.7072, 0.4604], ["O", "4e", 0.3201, 0.0174, 0.245]], "relaxed_in": "PBE+D3", "starting_structure": "a calculated one from the Open Quantum Materials Database"}, "values": {"electronic_permittivity": 4.58, "static_permittivity": 24.4, "refractive_index": 2.141, "birefringence": 0.019, "lowest_optical_vibration_at_Γ_in_cm⁻¹": 122, "highest_vibration_at_Γ_without_the_longitudinal_shift_in_cm⁻¹": 810, "highest_vibration_at_Γ_with_the_longitudinal_shift_in_cm⁻¹": 810}, "notes_on_the_results": {"notes": ["Electronic permittivity ε∞, with the ions held: 4.58 along b, and from 4.54 to 4.62 in the plane of a and c, with a mean of 4.58. Well below the gap and above the vibrations, the mean gives a refractive index of 2.141, and the birefringence is 0.019.", "Born charges in e, as means over directions: Ca +2.48, Al +3.99, Nb +6.22, O1 −2.52 (principal values −3.82, −1.87 and −1.86), O2 −2.54 (principal values −3.93, −1.87 and −1.81), O3 −2.53 (principal values −3.86, −1.96 and −1.76).", "Static permittivity, with the ions free and the cell held: 24.7 along b, and from 23.2 to 25.2 in the plane of a and c, with a mean of 24.4. Of the 19.8 that the ions add to the mean, 2.39 comes from the vibration at 291 cm⁻¹ (kinetic energy 51% O and 38% Nb), 1.94 from that at 174 cm⁻¹ (48% O and 38% Ca) and 1.72 from that at 280 cm⁻¹ (72% O and 15% Nb). The lowest vibration that adds 0.1 or more is at 128 cm⁻¹ (48% Nb and 44% Ca), and adds 0.14. The polar vibrations' mean frequency, weighted by what each adds and taken over inverse squares, is 247 cm⁻¹.", "Optical vibrations at Γ, without the longitudinal shift, run from 122 to 810 cm⁻¹, and number 57. The lowest one's kinetic energy is 47% Nb, 34% Ca and 16% O, and the highest one's 100% O. With the field that a long polar wave brings, the polar vibrations reach 778 cm⁻¹ at most, so the highest frequency is still the 810 of one that isn't polar."]}, "run_times": {"this_calculation": ["Our DFT code, PBE+D3 DFPT Γ-point phonons, permittivity and Born charges with their ground state (20 atoms, 36 k-points, 144-point k-mesh for the field's response in a reduced basis): 2.1 min on 16 vCPUs (Intel Xeon)."]}}